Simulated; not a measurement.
{"formula": "U2Ta3Ge4", "space_group": "Pnma", "property": "relaxed structure and formation energy", "method": {"name": "r²SCAN", "program": "dft", "known_error": "On compounds of Pa to Cm in our tests, with or without rVV10, it missed over 50 measured formation enthalpies by 0.07 to 0.08 eV per atom and 147 volumes by 2.2% on average. Its competing phases and elements may have used any of our builds. Put on one zero, their energies agreed within 0.13 meV per atom in nine of ten, but about one magnetic run in fifty ended in another state."}, "notes": ["A learned potential took the relaxation's first steps, and DFT finished it. No distortion of lower symmetry was looked for, except any that an order of spins or orbitals brings, so the crystal may be unstable against one.", "The values with spin–orbit coupling rest on a further run, with no atom moved and the spins started along c. All the others leave it out. With Pa to Cm we haven't tested the coupling's effect on the formation energy against measurement, and it can differ much between functionals and between programs.", "The hull is built from a list of measured and predicted phases of these elements, in the same method. Most of those were relaxed by a learned potential and then loosely by DFT, which in a few left the potential's cell as it was.", "In our tests the cohesive energies of 22 transition metals missed by 0.4 eV per atom on average, and a compound carries its elements' errors in proportion.", "In our tests the cohesive energies of Th to Cm missed by up to 1 eV per atom.", "The states at the Fermi level are averaged over about 0.1 eV.", "A label such as Ta1 counts that element's sites, in the structure's order.", "A partly filled 5f shell has several states in r²SCAN, and a calculation can end in one that is up to 0.1 eV per atom above the lowest, with another gap and another ranking of the magnetic orders. In our tests, r²SCAN's volumes for metals with moments on uranium ran from 4% too small to 7% too large.", "The moments on uranium are the spins alone, without the orbital moment, which opposes the spin and is usually as large or larger. The real moments on uranium, and their order, may be quite different, and in many such metals they vanish.", "Uranium has no stable isotope, so this crystal is radioactive.", "DFT can miss strong correlation in the 5f bands of uranium, so the real states at the Fermi level may be quite different.", "r²SCAN can give a metal moments that are too large, or that the real one lacks, and can choose the wrong order."], "structure": {"cell": {"a": 7.017, "b": 13.503, "c": 7.18}, "sites": [["U", "8d", 0.006, 0.0924, 0.168], ["Ta", "4c", 0.1665, 0.25, 0.507], ["Ta", "8d", 0.1611, 0.6254, 0.33], ["Ge", "4c", 0.0411, 0.25, 0.8724], ["Ge", "4c", 0.3064, 0.25, 0.1367], ["Ge", "8d", 0.1701, 0.0446, 0.5404]], "relaxed_in": "r²SCAN", "before_relaxation": {"source": "a calculated one from the Materials Project", "space_group": "Pnma", "cell": {"a": 7.033, "b": 13.395, "c": 7.133}, "sites": [["U", "8d", 0.0077, 0.0907, 0.1702], ["Ta", "4c", 0.1679, 0.25, 0.5027], ["Ta", "8d", 0.1602, 0.6246, 0.3349], ["Ge", "4c", 0.0397, 0.25, 0.8786], ["Ge", "4c", 0.3081, 0.25, 0.1445], ["Ge", "8d", 0.1753, 0.0428, 0.543]]}}, "values": {"formation_energy_eV_per_atom": -0.481, "energy_above_hull_meV_per_atom": 0, "cohesive_energy_eV_per_atom": 6.07, "band_gap_eV": 0.0, "states_at_fermi_level_per_eV_per_atom": 0.6, "unenhanced_sommerfeld_coefficient_mJ_per_K2_per_mol_of_atoms": 1.42, "density_g_per_cm3": 12.79, "volume_Å3_per_atom": 18.9, "magnetic_order": "antiferromagnetic", "kind_of_order_is_decided_in_this_method": true, "net_moment_μB_per_formula_unit": 0.0, "formation_energy_with_spin_orbit_eV_per_atom": -0.499, "band_gap_with_spin_orbit_eV": 0.0, "states_at_fermi_level_with_spin_orbit_per_eV_per_atom": 0.67, "dimensions_of_bonding": 3, "is_polar": false, "nearest_neighbours_Å": {"Ta–Ge": 2.63, "Ge–Ge": 2.66, "U–Ge": 2.87}, "neighbours": {"U": "7 Ge at 2.87 to 3.07 Å, 4 Ta at 3.34 to 3.43 Å and 3 U (1 at 3.47 and 2 at 3.70 Å)", "Ta1": "6 Ge at 2.73 to 2.83 Å, 4 Ta (2 at 3.08 and 2 at 3.11 Å) and 4 U (2 at 3.42 and 2 at 3.43 Å)", "Ta2": "6 Ge at 2.63 to 2.78 Å, 3 Ta (1 at 3.08, 1 at 3.11 and 1 at 3.37 Å) and 2 U at 3.34 and 3.40 Å", "Ge1": "6 Ta (2 at 2.64, 2 at 2.70 and 2 at 2.77 Å), 1 Ge at 2.66 Å and 2 U at 3.02 Å", "Ge2": "1 Ge at 2.66 Å, 4 Ta (1 at 2.73, 2 at 2.78 and 1 at 2.83 Å) and 4 U (2 at 2.91 and 2 at 3.00 Å)", "Ge3": "4 Ta at 2.63 to 2.78 Å, 1 Ge at 2.74 Å and 4 U at 2.87 to 3.07 Å"}, "lowest_mixture_of_other_formulas": [{"formula": "Ta5Ge3", "space_group": "I4/mcm", "share_of_atoms": 0.46, "formation_energy_eV_per_atom": -0.418, "structure_is_from": "our own calculations"}, {"formula": "U3TaGe5", "space_group": "P6_3/mcm", "share_of_atoms": 0.414, "formation_energy_eV_per_atom": -0.483, "structure_is_by_analogy": true}, {"formula": "U2Ge", "space_group": "C2/m", "share_of_atoms": 0.126, "formation_energy_eV_per_atom": -0.31, "structure_is_from": "Alexandria"}], "energy_above_that_mixture_meV_per_atom": -49}, "notes_on_the_results": {"notes": ["The formation energy is relative to α-U, bcc Ta and diamond Ge.", "Another structure of this formula, one from Alexandria in space group P2_1/c, lies 9 meV per atom above the crystal.", "The relaxed crystal is itself among the listed phases, one from the Materials Project, and the Materials Project or the COD lists a sample in its space group."]}, "run_times": {"relaxation_and_ground_state": ["The learned potential PET-OMat, first guess at the structure, which DFT may not use (36 atoms): 10 s on 4 vCPUs (AMD EPYC).", "r²SCAN single point, 40 runs: from 27 s (36 atoms, 48 k-points, light settings) to 15 min (72 atoms, 32 k-points, spin-polarised, light settings) on 16 vCPUs, summing to 2.7 h.", "r²SCAN relaxation, 3 runs (spin-polarised): from 28 min (36 atoms, 64 k-points, 7 steps) to 2.8 h (72 atoms, 32 k-points, 5 steps) on 16 vCPUs (Intel Xeon), summing to 3.9 h.", "r²SCAN single point with band energies (36 atoms, 144 k-points, bands at 124 k-points, spin-polarised): 8.9 min on 16 vCPUs (Intel Xeon).", "r²SCAN single point with density of states (36 atoms, 32 k-points, 256-point k-mesh for the density of states, spin-polarised): 3.1 min on 16 vCPUs (Intel Xeon).", "r²SCAN+SOC single point with density of states (36 atoms, 32 k-points, 256-point k-mesh for the density of states): 8.6 min on 16 vCPUs (Intel Xeon).", "Together these used 110 vCPU-hours."]}}